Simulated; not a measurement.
{"formula": "Ti2Se3", "space_group": "R-3", "property": "orbital make-up of the electronic states", "method": {"name": "r²SCAN, with Löwdin's projections of the states", "program": "our DFT code", "known_error": "In our tests on 61 crystals, our DFT code and VASP agreed within 0.05 eV on a centre and 1 point on a share nine times in ten, but another choice of orbitals often changes a share by 10 to 60% of itself, and typically moves a centre by 0.1 eV, or by 0.3 for an early metal's d and 0.7 for a metal's p."}, "notes": ["Our DFT code projects the states on free atoms' orbitals, made orthogonal by Löwdin's method, and our own script averages over energy, so counts and shares are approximate.", "A shell's centre is the mean energy of the middle 80% of its filled states, over all its element's atoms, and its marks are the means around their 10% and 90% points. Its count includes its share of the bonds, so a formally empty shell has one too.", "Energies are from the Fermi level, and states are counted down to −17 eV. A shell may have gaps between its marks, so its centre is a mean and needn't be a level. Weight in a distant band can pull a mark far out, and the centre too.", "Densities of states are of both spins, and are converged to about 5%, except beside narrow peaks and in dips. Those at the Fermi level are averaged over about 0.1 eV, so beside a steep edge they take in its tail.", "The rest of the states lies in shells that aren't named, such as most elements' outer s, or in no orbital, as between the atoms. Most metals' empty p shells aren't projected on, so their neighbours' counts and shares take in part of that weight.", "These states are calculated without spin–orbit coupling, which would split Se 4p.", "The remaining notes are on the crystal's structure and ground state.", "Without a U, r²SCAN can turn an insulating sulfide or selenide with moments into a metal, as r²SCAN did GaV₄S₈ in our tests, though most such metals had no gap in HSE06 either.", "r²SCAN can give a metal moments that are too large, or that the real one lacks, and can choose the wrong order."], "caution": "The crystal's structure or ground state is in some doubt; see the notes after the results.", "structure": {"cell": {"a": 6.298, "c": 17.931}, "sites": [["Ti", "3a", 0, 0, 0], ["Ti", "3b", 0, 0, 0.5], ["Ti", "6c", 0, 0, 0.163], ["Se", "18f", 0.0007, 0.3375, 0.9181]], "relaxed_in": "r²SCAN", "starting_structure": "a calculated one from the Alexandria database"}, "values": {"filled_shells": {"Ti 3d": {"electrons_per_atom": 2.8, "centre_eV": -2.73, "lower_mark_eV": -7.0, "upper_mark_eV": -0.3}, "Se 4p": {"electrons_per_atom": 4.6, "centre_eV": -3.85, "lower_mark_eV": -5.6, "upper_mark_eV": -2.2}}, "states_at_the_fermi_level_per_eV_per_atom": 0.51, "mean_states_per_eV_per_atom_in_ranges_from_the_fermi_level": {"−1.5 to 0 eV": 0.29, "−0.3 to 0 eV": 0.51, "0 to 0.3 eV": 0.56, "0 to 1.5 eV": 1.07}, "shares_at_the_fermi_level_percent": {"Ti 3d": 87, "Se 4p": 9, "the rest": 4}, "states_at_the_fermi_level_per_eV_per_atom_of_its_element": {"Ti 3d": 1.11, "Se 4p": 0.076}}, "ground_state": {"method": "r²SCAN", "program": "our DFT code", "energy_above_hull_meV_per_atom": 3, "magnetic_order": "ferromagnetic", "kind_of_order_is_decided_in_this_method": false}, "notes_on_the_results": {"notes": ["Within 1.5 eV of the Fermi level the density of states, per eV and atom and averaged over about 0.1 eV, is highest (1.64) at +0.80 eV. It stays above half of that from +0.28 to +1.28 eV. Within 1.5 eV of the Fermi level it is lowest (0.054) at −1.15 eV.", "The remaining notes are on the crystal's structure and ground state.", "The magnetic order is undecided, since the lowest states are too close to rank with confidence."]}, "run_times": {"this_property": ["Our DFT code, r²SCAN single point with density of states (10 atoms, 7×7×7 k-mesh, 13×13×13 k-mesh for the density of states, spin-polarised): 97 s on 16 vCPUs (AMD EPYC)."]}}